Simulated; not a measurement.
{"formula": "Na2Se", "space_group": "Fm-3m", "property": "point defect", "of": {"defect": "V on Na's site"}, "method": {"name": "DD-RSH-CAM supercell at one k-point, with the atoms held where r²SCAN+rVV10 left them after a search in PBEsol, and corrected for its size", "program": "Our DFT code for the hybrid's energies, with VASP 6.6.1 for the search and the defect's orbitals, our DFT code for the band gap and the permittivities, and pydefect 0.10.1 for the correction", "known_error": "Only four levels of V to Ni in semiconductors were checked, which were 0.5 eV from measured ones on average and up to 1.2. Those checks against measurement, and any on this hybrid's levels in the notes, took its energies from VASP, and weren't repeated with our DFT code's, which are used here."}, "notes": ["Charges from +4 to −2 were calculated, in a supercell of 48 atoms whose images lie 11.7 Å apart. There, at one mean-value k-point, away from Γ, VASP relaxed 36 defect structures with PBEsol, and then, with r²SCAN+rVV10, the best at each charge that the defect held. A relaxation stops, often at its first step in the second functional, once it is predicted to gain under 4 meV more in the first or 8 meV in the second, and that gain is counted. One that runs out of steps may have up to 50 meV left. The size correction (after Kumagai and Oba) uses a static permittivity of 6.3.", "Where V has a partly filled d or f shell, its levels are less sure, since its structures and spins come from semilocal functionals, and a hybrid too can misplace such a shell.", "Only the nearest neighbours are listed, so longer bonds may be left out.", "The remaining notes are on the crystal's structure and ground state.", "The gap in r²SCAN+rVV10 is typically 20 to 30% too narrow, by our tests."], "caution": "The crystal's structure or ground state is in some doubt; see the notes after the results.", "values": {"host_band_gap_eV": 4.29, "stable_charges": [2, 1, 0], "transition_levels": [{"charges": "+2/+1", "above_valence_band_eV": 1.14, "below_conduction_band_eV": 3.15}, {"charges": "+1/0", "above_valence_band_eV": 4.26, "below_conduction_band_eV": 0.04}]}, "structure": {"cell": {"a": 6.751}, "sites": [["Na", "8c", 0.25, 0.25, 0.25], ["Se", "4a", 0, 0, 0]], "relaxed_in": "r²SCAN+rVV10", "starting_structure": "a measured one from the Crystallography Open Database"}, "ground_state": {"method": "r²SCAN+rVV10", "program": "our DFT code", "energy_above_hull_meV_per_atom": 0, "magnetic_order": "none"}, "notes_on_the_results": {"notes": ["VASP then ran DD-RSH-CAM on five of the defect's structures and on the perfect cell, with the atoms held. Those are the states that were stable in r²SCAN or might become so, with any other spin that lay lowest in PBEsol but that neither of the two could hold, and the hybrid hasn't tested any other charge. The valence-band top is the perfect cell's highest level, moved by r²SCAN's step from its k-point to the true top, and the gap of 4.3 eV is DD-RSH-CAM's by our DFT code. DD-RSH-CAM's share of exact exchange falls from 100% at short range to 28% at long range, which is the inverse of the crystal's electronic permittivity, and is half way between at 0.5 Å. Our DFT code then ran each of VASP's DD-RSH-CAM supercells again, with its own PAW files, starting from VASP's spins, and sought no other spin. The hybrid's energies and forces, the potentials for its size corrections and the perfect cell's levels are all our DFT code's. VASP's runs give only the shapes and heights of the defect's orbitals, which decide whether a state counts, and the atoms' shares of the spin.", "As the Fermi level rises through the gap, the defect's charge goes from +2 to +1, then 0. (+2/+1) lies 1.14 eV above the valence-band top and 3.15 eV below the conduction-band bottom. (+1/0) lies 4.26 eV above the valence-band top and 0.04 eV below the conduction-band bottom. No negative state was found to be stable in the gap.", "Counting from the valence-band top, the study from r²SCAN+rVV10's energies, in HSE06's gap of 3.0 eV, has (+2/+1) at 1.12 eV; (+1/0) at 2.80 eV. That puts (+2/+1) 1.92 eV and (+1/0) 0.24 eV below HSE06's conduction-band bottom.", "At a charge of +2, with two unpaired electrons and 95% of the atoms' spin on one V, it has 4 Se at 2.54 Å and 6 Na at 3.50 Å, where Na had 4 Se at 2.92 Å and 6 Na at 3.38 Å. At a charge of +1, with three unpaired electrons and 100% of the atoms' spin on one V, it has 4 Se at 2.67 Å and 6 Na at 3.44 to 3.47 Å, where Na had 4 Se at 2.92 Å and 6 Na at 3.38 Å. At a charge of 0, with four unpaired electrons and 98% of the atoms' spin on one V, it has 4 Se at 2.77 Å and 6 Na at 3.39 to 3.42 Å, where Na had 4 Se at 2.92 Å and 6 Na at 3.38 Å.", "The remaining notes are on the crystal's structure and ground state.", "Learned potentials relaxed some other structures of this formula and put them higher, and DFT didn't calculate them, so one may still be lower."]}, "run_times": {"this_property": ["Our DFT code, r²SCAN DFPT permittivity and Born charges with their ground state (3 atoms, 6×6×6 k-mesh, further k-points of its own for the field's response): 9 s on 4 vCPUs (AMD EPYC).", "Our DFT code, RPA@r²SCAN dielectric matrix at one q-point with its ground state (3 atoms, 2×2×2 k-mesh, 690 empty bands, 150 eV screening cutoff): 8 s on 4 vCPUs (Intel Xeon).", "Our DFT code, DD-RSH-CAM single point (3 atoms, 5×5×5 k-mesh): 13 s on 16 vCPUs (Intel Xeon).", "Our DFT code, DD-RSH-CAM's screened stand-in single point with band energies (3 atoms, 5×5×5 k-mesh, bands at 1 k-point): 9 s on 16 vCPUs (Intel Xeon).", "Our DFT code, r²SCAN single point, 2 runs (3 atoms): 4 s (5×5×5 k-mesh) and 5 s (8×8×8 k-mesh) on 4 vCPUs (AMD EPYC).", "Our DFT code, r²SCAN single point with band energies, 2 runs (3 atoms, 5×5×5 k-mesh): 5 s (bands at 9 k-points) and 6 s (bands at 47 k-points) on 4 vCPUs (AMD EPYC).", "Our DFT code, HSE06 single point with band energies (3 atoms, 5×5×5 k-mesh, bands at 1 k-point): 8 s on 16 vCPUs (AMD EPYC).", "Our DFT code, r²SCAN single point with band energies (3 atoms, 6×6×6 k-mesh, bands at 4 k-points): 6 s on 4 vCPUs (AMD EPYC).", "Our DFT code, r²SCAN DFPT Γ-point phonons, permittivity and Born charges with their ground state (3 atoms, 6×6×6 k-mesh, further k-points of its own for the field's response): 21 s on 4 vCPUs (AMD EPYC).", "pydefect, finite-size charge corrections, 43 runs: 1 to 3 s each on 4 vCPUs, summing to 88 s.", "Our DFT code, DD-RSH-CAM single point of a supercell, 6 runs (48 atoms, 1 k-point): from 3.0 min to 15 min (spin-polarised) on 4 vCPUs (Intel Xeon), summing to 57 min.", "Its runs, timed or not, include those on the perfect crystal, and the semilocal search for the defect's structures."]}}